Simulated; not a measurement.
{"formula": "Na2In2SnSe6", "space_group": "C2/m", "property": "orbital make-up of the electronic states", "method": {"name": "r²SCAN+rVV10, with Löwdin's projections of the states", "program": "our DFT code", "known_error": "In our tests on 61 crystals, our DFT code and VASP agreed within 0.05 eV on a centre and 1 point on a share nine times in ten, but another choice of orbitals often changes a share by 10 to 60% of itself, and typically moves a centre by 0.1 eV, or by 0.3 for an early metal's d and 0.7 for a metal's p."}, "notes": ["Our DFT code projects the states on free atoms' orbitals, made orthogonal by Löwdin's method, and our own script averages over energy, so counts and shares are approximate.", "A shell's centre is the mean energy of the middle 80% of its filled states, over all its element's atoms, and its marks are the means around their 10% and 90% points. Its count includes its share of the bonds, so a formally empty shell has one too.", "Energies are from the valence-band top, and states are counted down to −17 eV. A shell may have gaps between its marks, so its centre is a mean and needn't be a level. Weight in a distant band can pull a mark far out, and the centre too.", "The shares of the highest filled and the lowest empty state are means over any states that are degenerate with them. Those within 0.3 eV can differ, since a flatter band nearby can outweigh that state.", "The rest of the states lies in shells that aren't named, such as most elements' outer s, or in no orbital, as between the atoms. Most metals' empty p shells aren't projected on, so their neighbours' counts and shares take in part of that weight.", "These states are calculated without spin–orbit coupling, which would split In 5p, Se 4p and Sn 5p.", "The remaining notes are on the crystal's structure and ground state.", "The gap in r²SCAN+rVV10 is typically 20 to 30% too narrow, by our tests."], "values": {"filled_shells": {"In 5s": {"electrons_per_atom": 1.0, "centre_eV": -5.48, "lower_mark_eV": -11.5, "upper_mark_eV": -4.1}, "In 5p": {"electrons_per_atom": 1.6, "centre_eV": null, "lower_mark_eV": null, "upper_mark_eV": -1.4}, "Sn 5s": {"electrons_per_atom": 1.2, "centre_eV": -7.31, "lower_mark_eV": -13.0, "upper_mark_eV": -6.0}, "Sn 5p": {"electrons_per_atom": 2.0, "centre_eV": null, "lower_mark_eV": null, "upper_mark_eV": -1.8}, "Se 4p": {"electrons_per_atom": 4.7, "centre_eV": -1.82, "lower_mark_eV": -4.6, "upper_mark_eV": -0.4}}, "shares_within_0.3_eV_of_the_valence_band_top_percent": {"Se 4p": 97, "In 5p": 1, "the rest": 2}, "shares_within_0.3_eV_of_the_conduction_band_bottom_percent": {"Se 4p": 48, "Sn 5s": 25, "In 5s": 13, "In 5p": 1, "the rest": 12}, "shares_of_the_highest_filled_state_percent": {"Se 4p": 98, "the rest": 2}, "shares_of_the_lowest_empty_state_percent": {"Se 4p": 44, "Sn 5s": 21, "In 5s": 19, "In 5p": 1, "the rest": 15}}, "structure": {"cell": {"a": 6.79, "b": 11.769, "c": 7.368, "beta": 108.03}, "sites": [["Na", "4g", 0, 0.1663, 0], ["In", "4h", 0, 0.3292, 0.5], ["Sn", "2c", 0, 0, 0.5], ["Se", "4i", 0.2532, 0, 0.2835], ["Se", "8j", 0.2391, 0.1639, 0.7238]], "relaxed_in": "r²SCAN+rVV10", "starting_structure": "a calculated one from the Alexandria database"}, "ground_state": {"method": "r²SCAN+rVV10", "program": "our DFT code", "energy_above_hull_meV_per_atom": 9, "magnetic_order": "none"}, "notes_on_the_results": {"notes": ["Part of In 5p lies far down, among the s bands, which pull its lower mark down to −12.6 eV, and can pull its centre too, which comes out at −5.38 eV, so neither is given as a value.", "Part of Sn 5p lies far down, among the s bands, which pull its lower mark down to −12.4 eV, and can pull its centre too, which comes out at −4.96 eV, so neither is given as a value."]}, "run_times": {"this_property": ["Our DFT code, r²SCAN+rVV10 single point with density of states (11 atoms, 100 k-points, 800-point k-mesh for the density of states): 50 s on 16 vCPUs (Intel Xeon)."]}}